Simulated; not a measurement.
{"formula": "MgSiO3", "space_group": "Pbcn", "property": "orbital make-up of the electronic states", "method": {"name": "r²SCAN, with Löwdin's projections of the states", "program": "our DFT code", "known_error": "In our tests on 61 crystals, our DFT code and VASP agreed within 0.05 eV on a centre and 1 point on a share nine times in ten, but another choice of orbitals often changes a share by 10 to 60% of itself, and typically moves a centre by 0.1 eV, or by 0.3 for an early metal's d and 0.7 for a metal's p."}, "notes": ["Our DFT code projects the states on free atoms' orbitals, made orthogonal by Löwdin's method, and our own script averages over energy, so counts and shares are approximate.", "A shell's centre is the mean energy of the middle 80% of its filled states, over all its element's atoms, and its marks are the means around their 10% and 90% points. Its count includes its share of the bonds, so a formally empty shell has one too.", "What a shell has below the lowest energy that is counted, as in the 2s bands of N, O and F, is left out, so its count can be short.", "Energies are from the valence-band top, and states are counted down to −12 eV. A shell may have gaps between its marks, so its centre is a mean and needn't be a level. Weight in a distant band can pull a mark far out, and the centre too.", "The shares of the highest filled and the lowest empty state are means over any states that are degenerate with them. Those within 0.3 eV can differ, since a flatter band nearby can outweigh that state.", "The remaining notes are on the crystal's structure and ground state.", "A real form can lie above another if it is made at high pressure or temperature. DFT can also misrank two forms, as r²SCAN puts rutile above anatase, and hcp Co above bcc.", "The gap in r²SCAN is typically 20 to 30% too narrow, by our tests."], "caution": "Some of these results are doubtful; see the notes after them.", "values": {"filled_shells": {"Si 3p": {"electrons_per_atom": 0.9, "centre_eV": -4.36, "lower_mark_eV": -6.8, "upper_mark_eV": -1.8}, "O 2p": {"electrons_per_atom": 5.3, "centre_eV": -2.57, "lower_mark_eV": -5.8, "upper_mark_eV": -0.6}}, "shares_within_0.3_eV_of_the_valence_band_top_percent": {"O 2p": 97, "Si 3p": 1, "the rest": 2}, "shares_within_0.3_eV_of_the_conduction_band_bottom_percent": {"O 2p": 2, "Si 3p": 1, "the rest": 96}, "shares_of_the_highest_filled_state_percent": {"O 2p": 98, "Si 3p": 1, "the rest": 1}, "shares_of_the_lowest_empty_state_percent": {"Si 3p": 1, "the rest": 99}}, "structure": {"cell": {"a": 9.263, "b": 8.726, "c": 5.317}, "sites": [["Mg", "4c", 0, 0.0962, 0.25], ["Mg", "4c", 0, 0.7371, 0.25], ["Si", "8d", 0.2078, 0.4088, 0.0663], ["O", "8d", 0.1181, 0.0939, 0.5783], ["O", "8d", 0.1231, 0.2502, 0.0696], ["O", "8d", 0.1504, 0.4753, 0.7901]], "relaxed_in": "r²SCAN", "starting_structure": "a measured one from the Crystallography Open Database"}, "ground_state": {"method": "r²SCAN", "program": "our DFT code", "energy_above_hull_meV_per_atom": 6, "magnetic_order": "none"}, "notes_on_the_results": {"notes": ["The rest of the states lies in shells that aren't named, such as most elements' outer s, or in no orbital, as between the atoms. At the conduction-band bottom it is so large that the named shells are a poor description. Most metals' empty p shells aren't projected on, so their neighbours' counts and shares take in part of that weight.", "The remaining notes are on the crystal's structure and ground state.", "The crystal lies 6 meV per atom above another structure of this formula, a measured one (COD 1548551) in space group P2_1/c."]}, "run_times": {"this_property": ["Our DFT code, r²SCAN single point with density of states (40 atoms, 45 k-points, 462-point k-mesh for the density of states): 32 s on 16 vCPUs (AMD EPYC)."]}}